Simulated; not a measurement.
{"formula": "TaNb6", "space_group": "I4/mmm", "property": "optical response and colour of a metal", "method": {"name": "r²SCAN", "program": "dft", "known_error": "In our tests on 21 metals, its reflectance near 633 nm missed the measured one by 4 percentage points in the median, but by 19 to 28 in copper, TiN and AuAl₂, and in an earlier test by 38 in VN."}, "notes": ["The spectrum is that of independent particles, without local fields or spin–orbit coupling. The free electrons' damping isn't calculated, but taken as 0.1 eV. The transitions between bands are smeared by 0.1 eV, and their lifetimes, which would smooth peaks and dips, are left out.", "A reflectance is a flat surface's at normal incidence, and the colour is that of its mirror reflection in daylight. They and ε are means over polarisations. The film is free-standing and has that mean ε, and the sunlight is AM1.5G. The sphere is far smaller than the wavelength, and a value for a range is a mean over photon energy. The dip is the lowest clear local minimum from 390 to 750 nm, and its place is only rough.", "The lowest plasmon is taken as the first energy at which ε₁ rises through zero with an ε₂ under 2, or under 5 if that zero is sharp. The strongest peak of energy loss can lie far higher. Over 8 eV ε₁ often grazes zero, so the plasmon can be many eV wide, and another zero could have counted. Its energy hasn't been tested against measurement."], "values": {"unscreened_plasma_energy_of_free_electrons_eV": 8.37, "least_unscreened_plasma_energy_over_polarisations_eV": 8.07, "polarisation_of_plasmon_and_onset": "none, as they are those of the mean ε", "lowest_plasmon_eV": 10.99, "interband_onset_eV": null, "reflectance_percent": {"450 nm": 55, "550 nm": 51, "633 nm": 52, "650 nm": 54}, "permittivity_at_633_nm": {"ε1": -1.9, "ε2": 16}, "dip_in_reflectance": {"wavelength_nm": 580, "reflectance_percent": 51}, "interband_ε2": {"0.5 eV": 17, "0.75 eV": 7.4, "1 eV": 7.8, "1.25 eV": 10, "1.5 eV": 12, "2 eV": 15, "3 eV": 19, "5 eV": 23}, "plasmonic_quality_−ε1/ε2_at_633_nm": 0.12, "colour_CIELAB": {"L*": 77, "a*": 2, "b*": -3, "C*": 4}, "sunlight_absorbed_by_an_opaque_piece_percent": 31, "daylight_through_a_10_nm_film_percent": 24, "width_of_hyperbolic_range_eV": 0.0, "absorption_of_a_small_sphere_in_water_um2_per_um3": {"400 to 700 nm": 13, "700 to 1350 nm": 4.5}, "mean_interband_ε2_from_800_to_2500_nm": 9.8}, "structure": {"cell": {"a": 3.3, "c": 23.161}, "sites": [["Ta", "2a", 0, 0, 0], ["Nb", "4e", 0, 0, 0.1428], ["Nb", "4e", 0, 0, 0.2857], ["Nb", "4e", 0, 0, 0.4282]], "relaxed_in": "r²SCAN", "starting_structure": "a guess, made by putting other elements into another crystal's structure, and relaxing or resizing it with learned potentials"}, "ground_state": {"method": "r²SCAN", "program": "dft", "energy_above_hull_meV_per_atom": 2, "magnetic_order": "none"}, "notes_on_the_results": {"notes": ["The free electrons' plasma energy is 8.37 eV (8.5 across c and 8.1 along c). The mean ε₁ first rises through zero at 2.10 eV, but with an ε₂ of 17 that is too damped to count as a plasmon. The lowest zero that is sharp, or has little loss, is the plasmon at 10.99 eV.", "Up to 8 eV, the mean ε₂ of the transitions between bands has local peaks of 21 at 2.7 eV and 27 at 4.8 eV. It is already over 1 at 0.3 eV, the lowest energy that is looked at, so no onset is given. A clear window, in which it stays under 1 just above the plasmon, is looked for only where the plasmon lies under 5 eV.", "Between 0.5 and 5 eV, a small sphere of it in water absorbs with its most prominent peak at 3.79 eV, where its cross-section for each volume is 27 μm² per μm³ and ε is 0.02 + 14i for the polarisation that absorbs most. The sphere's plasmon needs ε₁ near −3.5 and a small ε₂."]}, "run_times": {"this_property": ["r²SCAN single point with independent-particle optics (7 atoms, 484 k-points, 73 empty bands): 9.7 min on 4 vCPUs (AMD EPYC)."]}}